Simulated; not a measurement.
{"formula": "Ag2TeSeS2", "space_group": "Cc", "property": "effective masses", "method": {"name": "r²SCAN+rVV10 without spin–orbit coupling or phonons, as the bare bands' conductivity masses, averaged over each edge's carriers at 300 K", "program": "The DFT code and BoltzTraP2 26.3.1", "known_error": "In our tests against HSE06 with spin–orbit coupling, r²SCAN's mean masses were 8% off for the electrons of 12 semiconductors and 13% off for the holes of nine, which were mostly too light."}, "notes": ["A carrier's mass is the harmonic mean over directions.", "The distance to the next band is the least at one k-point, among the states within 0.1 eV of the edge.", "Spin–orbit coupling on its heavy atoms can change the masses markedly.", "Coordinates of k are in the reciprocal axes of the conventional cell.", "The remaining notes are on the crystal's structure and ground state.", "r²SCAN+rVV10 puts Cu's and Ag's filled d levels too high, so such a compound's gap is typically 0.6 to 1.1 eV too narrow, and can close."], "values": {"electron_mass_mₑ": 0.48, "electron_masses_by_direction_mₑ": {"at 6° from [10−1]": 0.33, "along b": 0.42, "at 3° from [101]": 1.1}, "electron_density_of_states_mass_mₑ": 0.56, "effective_density_of_conduction_states_at_300_K_per_cm3": 1e+19, "conduction_bottom_at": "Γ", "distance_to_the_next_conduction_band_eV": 0.5, "hole_mass_mₑ": 1.6, "hole_masses_by_direction_mₑ": {"at 6° from [10−1]": 1.3, "along b": 1.4, "at 4° from [101]": 2.2}, "hole_density_of_states_mass_mₑ": 3.1, "effective_density_of_valence_states_at_300_K_per_cm3": 1.4e+20, "valence_top_at": "near k = (0.17, 0, 0.11)", "distance_to_the_next_valence_band_eV": 0.02}, "structure": {"cell": {"a": 6.896, "b": 11.611, "c": 7.983, "beta": 118.52}, "sites": [["Ag", "4a", 0, 0.0183, 0], ["Ag", "4a", 0.049, 0.2982, 0.5391], ["Te", "4a", 0.0299, 0.3433, 0.0321], ["Se", "4a", 0.4427, 0.019, 0.1672], ["S", "4a", 0.4239, 0.3709, 0.1944], ["S", "4a", 0.486, 0.3003, 0.7294]], "relaxed_in": "r²SCAN+rVV10", "starting_structure": "a calculated one from the Open Quantum Materials Database"}, "ground_state": {"method": "r²SCAN+rVV10", "program": "dft", "energy_above_hull_meV_per_atom": 16, "magnetic_order": "none"}, "notes_on_the_results": {"notes": ["The remaining notes are on the crystal's structure and ground state.", "Another structure of this formula, one from OQMD in space group Cc too but with its atoms arranged differently, lies 12 meV per atom below the crystal."]}, "run_times": {"this_property": ["r²SCAN+rVV10 single point with band energies, 6 runs (12 atoms, 32 k-points): from 11 s (bands at 63 k-points) to 58 s (bands at 320 k-points) on 16 vCPUs (AMD EPYC), summing to 3.2 min.", "r²SCAN+rVV10 single point with band energies (12 atoms, 32 k-points, bands at 1 k-point): 13 s on 4 vCPUs (AMD EPYC).", "BoltzTraP2, band interpolation and Boltzmann transport (12 atoms, 4 bands, 729 irreducible k-points): 27 s on 4 vCPUs (AMD EPYC).", "Together these used 55 vCPU-minutes."]}}